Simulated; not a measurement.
{"material": "amorphous SiO₂/largely crystalline HfO₂ with an oxide layer of 75% Eu and 25% U", "family": "dipole layers between amorphous silica and largely crystalline hafnia", "design": {"dopant": "Eu", "codopant": "U", "share": 25}, "added_cations_1e14_per_cm2": {"Eu": 5.44, "U": 1.81}, "method": "Learned potentials made this structure. NEP89 quenched the two films, and PET-MAD relaxed them, and then, with every mass set to 25 u, melted the middle of the stack at 5000 K, held it at 3200 K for 4.5 ps, cooled it to 1400 K in 9 ps and then to 100 K, and relaxed it. r²SCAN in VASP at 420 eV (PAW, Γ point, dipole correction) then relaxed it for up to 12 steps, towards 0.12 eV/Å. Atoms tagged 0 stayed where the potentials put them, and those tagged 2 moved as one body. A threshold shift is the vacuum step of a blank, which is the same stack with a layer of HfO₂, less this stack's. The learned potential is poor for open 4f shells, so it melted Y in place of Eu, and only the DFT relaxation tells the two apart. There Eu is trivalent, with its 4f electrons held in the core, so their levels are left out of the gap. Our DFT code has no PAW file of Eu, Gd or Yb with 4f in the core, so VASP calculated these cells. The undoped ones are our DFT code's.", "check_against_measurements": "This method missed its check: for six elements, differences between mean shifts were 0.32 V off, where 0.25 was allowed and predicting no change gives 0.44. That supports a large change's direction, and not its size. The other quantities are unchecked. No measured shift was compared for Eu. No measured shift was compared for U.", "limits": "There is no silicon channel, gate metal or fixed charge, and the layer was put at the interface by hand. The potentials have no explicit long-range electrostatics. PET-MAD's energies favour large dipoles more than r²SCAN's do, so it probably exaggerates differences between layers. The slab's free faces can set its gap. The melt's height is fixed by an assumed volume for each oxide, which the added thickness mostly repeats.", "note": "This is one small glass. Its step scatters from glass to glass by 0.6 to 1.2 V, depending on the layer, so only the mean of many is a prediction. A state's shares are of its weight inside VASP's PAW spheres, and another division would give other shares.", "zero_of_the_shifts": "The blank only adds HfO₂ to HfO₂, which should shift nothing, yet its vacuum step lies 0.26 ± 0.05 V from that of the stack with no layer, for an unknown cause. So the zero of these shifts is unsure by about that much, and those from the blank were mostly more negative than the measured ones.", "threshold_shift_of_all_cells_V": {"mean": -0.337, "standard_error": 0.071, "cells": 123, "mean_from_the_stack_with_no_layer": -0.099}, "r2SCAN": {"vacuum_step_hafnia_less_silica_eV": -1.404, "slab_gap_eV": 1.993, "highest_filled_state_shares": {"O": 0.9, "Si": 0.0, "Hf": 0.0, "Eu": 0.08, "U": 0.02}, "lowest_empty_state_shares": {"O": 0.02, "Si": 0.0, "Hf": 0.0, "Eu": 0.01, "U": 0.97}, "threshold_shift_V": 0.035, "largest_force_left_eV_per_angstrom": 0.189, "dopants": {"Eu": {"effective_coordination_number": 5.1, "oxygen_bond_angstrom": 2.298, "share_of_its_oxygens_on_Si": 0.38, "share_of_its_oxygens_on_Hf": 0.5}, "U": {"effective_coordination_number": 4.5, "oxygen_bond_angstrom": 2.008, "share_of_its_oxygens_on_Si": 0.18, "share_of_its_oxygens_on_Hf": 0.45}}, "Si_O_Si_bridges": 43, "oxygens_on_one_Si": 10, "O_O_bonds": 0}, "structure_from_the_learned_potentials": {"cell_angstrom": [10.5, 10.5, 30.0], "elements": "O O Si O O O O Si Si O O Si O O O Si O O Si Si Si O O Si O O O Si O O Si Si O O O O O Si Si O O O Si Si O O Si O O Si O O O O O O O O O Si O Si Si O O O O Si Si O O Si Hf O O O Hf Hf O O O Hf O Hf O Hf Hf O O Hf Hf O O O O Hf O O O O Hf Hf O Hf Hf O O O O O O O O O Hf Hf Hf Hf O O O O O Hf O O Hf O O O O Hf O O O Hf Hf O O O Hf O O O O O Eu Eu Eu O U O O U Eu O O Eu O O O O O O O Eu O", "tags": "10001011101011000110110111110011001110110101000100010101111001010000100011221212111121222222212221121212211211221112122212211111111212221122122111111111111111111111111", "positions_angstrom": [[10.028, 2.97, 10.414], [0.514, 7.755, 8.278], [7.578, 5.099, 6.317], [5.448, 2.96, 7.671], [10.257, 0.45, 11.532], [6.96, 9.418, 6.1], [9.637, 8.484, 12.012], [9.612, 3.824, 11.716], [2.636, 0.55, 9.71], [1.35, 4.02, 5.733], [8.399, 0.082, 13.491], [0.034, 3.964, 6.717], [1.287, 1.382, 9.714], [3.259, 7.627, 18.573], [3.249, 5.728, 5.963], [6.077, 6.374, 8.571], [7.47, 6.648, 5.743], [9.612, 6.721, 9.939], [10.243, 1.385, 10.221], [3.808, 7.034, 6.727], [4.508, 3.826, 11.521], [8.121, 4.424, 11.273], [5.039, 7.69, 5.898], [4.364, 0.625, 14.815], [2.035, 6.702, 12.538], [9.335, 2.93, 12.985], [7.905, 9.059, 10.165], [6.962, 5.524, 11.351], [6.71, 7.757, 8.004], [0.316, 5.029, 7.908], [7.062, 0.033, 10.034], [4.638, 0.623, 11.799], [4.504, 6.445, 8.101], [2.979, 3.756, 7.804], [3.036, 10.247, 15.158], [3.147, 0.305, 11.244], [0.289, 4.931, 12.006], [4.164, 3.02, 8.628], [8.71, 7.791, 10.832], [4.929, 2.283, 11.925], [4.05, 3.232, 5.48], [1.71, 5.844, 9.976], [5.555, 2.891, 6.065], [9.686, 10.023, 12.72], [9.461, 0.794, 8.911], [3.743, 1.508, 9.036], [9.966, 0.881, 7.381], [7.711, 1.23, 10.895], [0.534, 10.145, 7.069], [2.902, 4.169, 6.213], [2.411, 9.718, 8.808], [6.146, 6.116, 10.113], [6.595, 4.036, 5.553], [5.721, 4.788, 12.201], [0.008, 2.388, 7.105], [5.9, 0.031, 18.557], [7.7, 6.887, 11.857], [5.618, 10.316, 10.808], [0.298, 9.612, 13.845], [0.559, 6.25, 8.919], [9.084, 4.483, 6.151], [5.928, 1.12, 17.317], [1.488, 8.949, 7.723], [4.612, 3.88, 9.914], [8.576, 0.774, 6.571], [6.12, 1.372, 5.89], [6.996, 5.216, 7.852], [7.029, 0.372, 6.826], [1.813, 5.455, 11.588], [2.605, 8.134, 6.837], [6.599, 0.377, 8.45], [6.583, 7.89, 6.379], [1.984, 1.792, 18.908], [5.876, 7.197, 18.678], [6.548, 5.401, 24.512], [1.629, 0.153, 22.706], [4.254, 3.603, 20.42], [2.74, 8.9, 22.988], [0.19, 5.322, 20.466], [9.406, 3.651, 22.507], [8.073, 3.732, 18.815], [1.277, 5.056, 18.75], [7.579, 5.524, 16.938], [9.325, 3.662, 20.367], [4.105, 1.903, 24.476], [1.802, 8.959, 19.287], [0.153, 0.149, 24.093], [4.159, 0.153, 22.512], [9.354, 1.902, 24.467], [2.743, 1.902, 22.997], [7.99, 5.4, 22.984], [9.352, 5.405, 24.463], [6.549, 8.896, 24.512], [2.882, 1.889, 20.828], [1.296, 1.901, 24.52], [5.404, 0.147, 24.097], [4.156, 3.65, 22.513], [0.312, 8.819, 20.724], [0.675, 0.314, 19.307], [6.875, 3.648, 22.705], [4.357, 7.124, 20.212], [5.403, 7.148, 24.09], [2.956, 3.679, 18.815], [5.404, 3.649, 24.098], [7.991, 1.9, 22.99], [5.483, 0.314, 15.961], [3.043, 5.505, 20.796], [1.626, 3.651, 22.706], [1.503, 7.384, 15.612], [7.36, 3.661, 14.809], [9.403, 7.149, 22.501], [6.876, 0.149, 22.702], [8.177, 5.442, 20.825], [9.086, 6.561, 14.789], [8.808, 10.438, 16.775], [0.151, 3.65, 24.095], [7.044, 8.835, 19.01], [2.74, 5.402, 22.99], [1.295, 5.403, 24.514], [9.407, 0.154, 22.505], [0.66, 7.211, 18.744], [4.154, 7.148, 22.506], [6.548, 1.897, 24.516], [4.557, 0.227, 20.355], [8.666, 1.823, 20.874], [0.433, 3.101, 19.284], [9.564, 0.014, 20.455], [5.464, 5.158, 20.018], [9.793, 1.597, 15.898], [2.991, 8.797, 20.866], [5.428, 1.995, 20.49], [0.151, 7.15, 24.087], [8.218, 8.902, 20.815], [1.622, 7.151, 22.695], [4.106, 8.898, 24.462], [7.99, 8.899, 22.982], [7.141, 5.547, 18.944], [5.539, 8.917, 20.486], [6.874, 7.15, 22.695], [1.297, 8.897, 24.512], [9.771, 7.11, 20.444], [9.355, 8.901, 24.458], [4.104, 5.403, 24.468], [7.487, 1.485, 16.986], [3.006, 4.336, 11.853], [1.444, 1.845, 14.007], [9.562, 6.966, 16.854], [0.347, 7.332, 13.71], [7.469, 1.996, 13.05], [0.306, 9.819, 16.677], [1.127, 0.673, 15.338], [7.903, 8.706, 16.842], [3.163, 0.061, 18.876], [3.43, 6.994, 16.242], [3.724, 3.496, 16.424], [4.795, 8.052, 15.689], [4.126, 2.206, 14.794], [8.649, 3.437, 16.608], [8.621, 10.293, 18.725], [4.956, 0.174, 13.331], [10.335, 4.93, 17.397], [2.515, 5.443, 17.038], [4.714, 5.381, 15.629], [5.117, 2.452, 17.646], [8.467, 7.156, 18.909], [6.875, 5.688, 14.927], [2.026, 1.992, 16.912]]}, "structure_after_r2SCAN": {"cell_angstrom": [10.5, 10.5, 30.0], "elements": "O O Si O O O O Si Si O O Si O O O Si O O Si Si Si O O Si O O O Si O O Si Si O O O O O Si Si O O O Si Si O O Si O O Si O O O O O O O O O Si O Si Si O O O O Si Si O O Si Hf O O O Hf Hf O O O Hf O Hf O Hf Hf O O Hf Hf O O O O Hf O O O O Hf Hf O Hf Hf O O O O O O O O O Hf Hf Hf Hf O O O O O Hf O O Hf O O O O Hf O O O Hf Hf O O O Hf O O O O O Eu Eu Eu O U O O U Eu O O Eu O O O O O O O Eu O", "tags": "10001011101011000110110111110011001110110101000100010101111001010000100011221212111121222222212221121212211211221112122212211111111212221122122111111111111111111111111", "positions_angstrom": [[9.999, 2.954, 10.398], [0.514, 7.755, 8.278], [7.578, 5.099, 6.317], [5.448, 2.96, 7.671], [10.234, 0.438, 11.514], [6.96, 9.418, 6.1], [9.644, 8.449, 11.952], [9.606, 3.795, 11.715], [2.639, 0.544, 9.706], [1.35, 4.02, 5.733], [8.439, -0.056, 13.53], [0.034, 3.964, 6.717], [1.297, 1.387, 9.728], [3.342, 7.462, 18.492], [3.249, 5.728, 5.963], [6.077, 6.374, 8.571], [7.47, 6.648, 5.743], [9.616, 6.685, 9.919], [10.251, 1.378, 10.212], [3.808, 7.034, 6.727], [4.527, 3.73, 11.505], [8.13, 4.412, 11.27], [5.039, 7.69, 5.898], [4.431, 0.423, 14.729], [2.175, 6.579, 12.49], [9.34, 2.884, 12.973], [7.891, 9.002, 10.131], [6.951, 5.487, 11.347], [6.71, 7.757, 8.004], [0.316, 5.029, 7.908], [7.042, -0.034, 10.01], [4.65, 0.52, 11.746], [4.504, 6.445, 8.101], [2.979, 3.756, 7.804], [3.074, 10.074, 15.041], [3.136, 0.254, 11.234], [0.314, 4.891, 11.986], [4.164, 3.02, 8.628], [8.697, 7.747, 10.805], [4.945, 2.18, 11.877], [4.05, 3.232, 5.48], [1.718, 5.811, 9.956], [5.555, 2.891, 6.065], [9.708, 9.964, 12.676], [9.461, 0.794, 8.911], [3.743, 1.508, 9.036], [9.966, 0.881, 7.381], [7.664, 1.138, 10.916], [0.534, 10.145, 7.069], [2.902, 4.169, 6.213], [2.411, 9.718, 8.808], [6.15, 6.1, 10.111], [6.595, 4.036, 5.553], [5.719, 4.714, 12.181], [0.008, 2.388, 7.105], [5.935, -0.216, 18.48], [7.704, 6.852, 11.845], [5.574, 10.205, 10.713], [0.402, 9.558, 13.715], [0.559, 6.25, 8.919], [9.084, 4.483, 6.151], [5.963, 0.887, 17.254], [1.488, 8.949, 7.723], [4.648, 3.861, 9.907], [8.576, 0.774, 6.571], [6.12, 1.372, 5.89], [6.996, 5.216, 7.852], [7.029, 0.372, 6.826], [1.86, 5.354, 11.542], [2.605, 8.134, 6.837], [6.599, 0.377, 8.45], [6.583, 7.89, 6.379], [2.003, 1.52, 18.884], [5.918, 6.926, 18.601], [6.576, 5.123, 24.403], [1.656, -0.125, 22.597], [4.317, 3.322, 20.323], [2.768, 8.622, 22.879], [0.191, 5.05, 20.419], [9.433, 3.373, 22.399], [8.114, 3.499, 18.726], [1.367, 4.794, 18.785], [7.667, 5.348, 16.889], [9.346, 3.396, 20.278], [4.133, 1.625, 24.367], [1.826, 8.719, 19.262], [0.181, -0.129, 23.984], [4.186, -0.125, 22.403], [9.382, 1.624, 24.358], [2.77, 1.624, 22.888], [8.017, 5.122, 22.875], [9.38, 5.127, 24.354], [6.577, 8.618, 24.404], [2.928, 1.624, 20.752], [1.324, 1.623, 24.411], [5.432, -0.131, 23.988], [4.184, 3.372, 22.404], [0.32, 8.584, 20.659], [0.69, 0.05, 19.224], [6.903, 3.37, 22.596], [4.407, 6.869, 20.12], [5.431, 6.87, 23.982], [2.99, 3.384, 18.752], [5.431, 3.371, 23.989], [8.019, 1.622, 22.881], [5.504, 0.07, 15.904], [3.045, 5.249, 20.652], [1.654, 3.373, 22.598], [1.572, 7.148, 15.551], [7.367, 3.565, 14.76], [9.431, 6.871, 22.392], [6.904, -0.129, 22.594], [8.2, 5.182, 20.736], [9.162, 6.414, 14.711], [8.758, 10.149, 16.642], [0.179, 3.372, 23.987], [7.075, 8.576, 18.9], [2.767, 5.124, 22.881], [1.323, 5.125, 24.405], [9.435, -0.124, 22.396], [0.768, 6.944, 18.771], [4.182, 6.87, 22.397], [6.576, 1.619, 24.408], [4.602, -0.048, 20.274], [8.687, 1.553, 20.768], [0.477, 2.834, 19.252], [9.557, -0.255, 20.347], [5.499, 4.89, 19.928], [9.836, 1.3, 15.82], [3.03, 8.523, 20.796], [5.464, 1.718, 20.404], [0.178, 6.872, 23.979], [8.237, 8.651, 20.722], [1.65, 6.873, 22.587], [4.134, 8.62, 24.354], [8.017, 8.621, 22.873], [7.199, 5.311, 18.871], [5.566, 8.647, 20.38], [6.901, 6.872, 22.586], [1.325, 8.619, 24.404], [9.818, 6.855, 20.374], [9.383, 8.623, 24.349], [4.132, 5.125, 24.359], [7.513, 1.256, 16.882], [2.996, 4.18, 11.808], [1.507, 1.758, 14.132], [9.738, 6.808, 16.807], [0.419, 7.224, 13.605], [7.431, 1.894, 13.097], [0.174, 9.421, 16.541], [1.16, 0.421, 15.333], [7.802, 8.453, 16.777], [3.188, -0.197, 18.83], [3.514, 6.797, 16.241], [3.715, 3.27, 16.348], [4.818, 7.82, 15.47], [4.292, 2.015, 14.69], [8.738, 3.256, 16.516], [8.65, 10.006, 18.6], [5.016, -0.002, 13.242], [10.457, 4.712, 17.383], [2.6, 5.283, 17.089], [4.733, 5.223, 15.622], [5.137, 2.208, 17.597], [8.525, 6.925, 18.845], [6.945, 5.668, 14.872], [2.052, 1.671, 16.891]]}, "run_times": ["melt and quench of 2 cells with the learned potential PET-MAD, 64 runs (167 atoms): 3,577 to 6,317 s each on 4 vCPUs (AMD EPYC, Intel Xeon).", "r²SCAN relaxation in VASP, 128 runs (167 atoms): 1,064 to 16,756 s each on 16 vCPUs (AMD EPYC, Intel Xeon).", "HSE06 single point in VASP, 4 runs (167 atoms): 1,799 to 2,546 s each on 16 vCPUs (AMD EPYC)."]}